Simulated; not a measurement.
{"formula": "Sr2ZnSbO6", "space_group": "P2_1/c", "property": "Bader charges", "method": {"name": "r²SCAN, with Bader's analysis of the density", "program": "our DFT code", "known_error": "In our tests on over 100 crystals, our DFT code's and VASP's mean charges of an element differed by 0.01 e in the median, and by about 0.3 e at most, in perchlorates, where our DFT code's match a calculation with all the electrons."}, "notes": ["A Bader charge is not an oxidation state: in a salt it's usually smaller, and in an alloy it also counts how the atoms share the space.", "Our own script averages the atoms' charges, and gives any maximum of the density on a bond between two like atoms of a non-metal or metalloid to those atoms.", "Electrons between the atoms, as in an electride, count as an atom's unless the density has a maximum there.", "The values leave out spin–orbit coupling.", "The remaining notes are on the crystal's structure and ground state.", "r²SCAN can give a metal moments that are too large, or that the real one lacks, and can choose the wrong order."], "caution": "The crystal's structure or ground state is in some doubt; see the notes after the results.", "values": {"mean_charges_e": {"Sr": 1.64, "Zn": 1.48, "Sb": 3.03, "O": -1.3}, "mean_basin_volumes_Å3": {"Sr": 15.9, "Zn": 8.0, "Sb": 8.6, "O": 13.1}}, "structure": {"cell": {"a": 5.688, "b": 5.605, "c": 9.777, "beta": 125.4}, "sites": [["Sr", "4e", 0.246, 0.0098, 0.7485], ["Zn", "2a", 0, 0, 0], ["Sb", "2d", 0.5, 0, 0.5], ["O", "4e", 0.2129, 0.232, 0.4714], ["O", "4e", 0.2393, 0.741, 0.471], ["O", "4e", 0.3099, 0.0033, 0.2554]], "relaxed_in": "r²SCAN", "starting_structure": "a calculated one from the Alexandria database"}, "ground_state": {"method": "r²SCAN", "program": "our DFT code", "energy_above_hull_meV_per_atom": 66, "magnetic_order": "ferromagnetic"}, "notes_on_the_results": {"notes": ["The remaining notes are on the crystal's structure and ground state.", "The crystal's carriers and moments are those of holes in its anions' p bands. A functional without exact exchange spreads such holes too far, and so can a hybrid on the same symmetric structure. A real crystal would probably trap them, on single anions or in bonds between two, and not be a magnetic metal."]}, "run_times": {"this_property": ["Our DFT code, r²SCAN single point with Bader charges (20 atoms, 350 k-points, spin-polarised): 40 s on 16 vCPUs (AMD EPYC)."]}}